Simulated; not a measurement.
{"formula": "LuMnO3", "space_group": "P6_3cm", "property": "relaxed structure and ground state", "method": {"name": "revPBE+D3", "program": "dft", "in_general": "The crystal is relaxed with density functional theory in a plane-wave PAW code, using revPBE+D3, with spin. That is revPBE, a GGA functional, with the D3(BJ) correction for dispersion forces. DFT starts from a learned potential's guess (PET-MAD or PET-OMat) where that lies near the starting structure, and from the starting structure too where the guess goes far. A few collinear magnetic orders are tried wherever a moment survives, and the relaxation keeps the starting symmetry unless such an order lowers it. All this is at 0 K, for perfectly ordered crystals, without zero-point energy, spin–orbit coupling or a Hubbard U."}, "structure": {"cell": {"a": 6.014, "c": 11.465}, "sites": [["Lu", "2a", 0, 0, 0], ["Lu", "4b", "1/3", "2/3", 0.0489], ["Mn", "6c", 0.3338, 0, 0.2782], ["O", "2a", 0, 0, 0.3026], ["O", "4b", "1/3", "2/3", 0.2575], ["O", "6c", 0.3026, 0, 0.1142], ["O", "6c", 0.3636, 0, 0.4415]], "relaxed_in": "revPBE+D3", "starting_structure": "a measured one from the Crystallography Open Database", "before_relaxation": {"space_group": "P6_3cm", "cell": {"a": 6.038, "c": 11.361}, "sites": [["Lu", "2a", 0, 0, 0], ["Lu", "4b", "1/3", "2/3", 0.0436], ["Mn", "6c", 0.3355, 0, 0.2747], ["O", "2a", 0, 0, 0.3024], ["O", "4b", "1/3", "2/3", 0.2549], ["O", "6c", 0.307, 0, 0.1097], ["O", "6c", 0.3614, 0, 0.4377]]}}, "values": {"volume_Å3_per_atom": 11.97, "density_g_per_cm3": 7.71, "formation_energy_eV_per_atom": -2.612, "band_gap_eV": 0.62, "least_direct_gap_eV": 0.62, "magnetic_order": "ferrimagnetic", "net_spin_moment_μB_per_formula_unit": 1.33, "largest_atomic_spin_moment_μB": 3.06}, "measured": ["Measured at 293 K: a = 6.038 Å and c = 11.361 Å (Acta Crystallographica E, 2001; COD 2200582). The relaxed volume is 0.1% larger. In the measured cell, the relaxed fractional coordinates put every atom within 0.04 Å of its measured place."], "notes_on_the_results": {"notes": ["Relaxed LuMnO₃: space group P6_3cm, 30 atoms in the primitive cell, 11.97 Å³ per atom, 7.71 g/cm³", "Neighbours: Lu1 and Lu2 have 7 O at 2.23 to 2.39 Å. Mn has 5 O at 1.88 to 2.03 Å [MnO₅ trigonal bipyramid]. O1 and O2 have 3 Mn at 2.02 to 2.03 Å and 1 Lu at 2.26 to 2.39 Å. O3 and O4 have 1 Mn at 1.88 to 1.89 Å and 3 Lu at 2.23 to 2.29 Å. The shortest Lu–Mn distance is 3.24 Å, Mn–Mn 3.47 Å and Lu–Lu 3.47 Å.", "Formation energy: −2.612 eV per atom, from hcp Lu (space group P6_3/mmc), antiferromagnetic γ-Mn (space group I4/mmm, not its usual form) and O₂ molecules.", "Magnetism: undecided, since the lowest states are too close to rank with confidence. One has opposed spins and no net moment, and the results here are for another, which is ferrimagnetic, with a net moment of 1.33 μB per formula unit (μ₀M = 0.260 T). Spins are opposed in 2/3 of the Mn–Mn pairs at 3.47 Å. The moments within atomic spheres, whose radii are about 0.4 of each atom's shortest bond and so grow with it, are Mn 3.06 and −2.94 μB.", "This is the lowest state found from 13 collinear starts. On the structure relaxed from parallel spins, rougher runs with fewer k-points give the states these energies in meV per Mn, by the share of Mn–Mn pairs that are opposed: this order (2/3 at 3.50 Å and 2/9 at 6.06 Å), −76; 2/3 at 3.50 Å and 28% at 6.06 Å, −76; 2/3 at 3.50 Å and 2/3 at 6.06 Å, −71; 4/9 at 3.50 Å and 4/9 at 6.06 Å, −47; parallel, 0. With each relaxed and with the full k-points, this state lies 82 meV per Mn below parallel spins. The list leaves out further states, from −47 up. In the list, the state at 0 is a metal.", "Band gap (revPBE+D3): 0.62 eV, direct, at Γ. Both edges belong to the majority spin. The valence bands are as high at a point near k = (0.26, 0, 0), to within 0.01 eV. Here k is in the reciprocal axes of the conventional cell."], "on_the_method": {"caveats": ["Its ground state is ferrimagnetic by opposed spins, unequal in size or number, on sites that are all alike in the starting structure."]}}, "run_times": {"this_calculation": ["revPBE+D3 single point, 5 runs (30 atoms, spin-polarised): from 25 s (32 k-points) to 44 s (100 k-points, light settings) on 4 vCPUs (AMD EPYC), summing to 2.9 min.", "revPBE+D3 single point, 16 runs (spin-polarised): from 14 s (30 atoms, 75 k-points, light settings) to 2.0 min (30 atoms, 144 k-points) on 16 vCPUs, summing to 13 min.", "revPBE+D3 relaxation, 4 runs (spin-polarised): from 42 s (30 atoms, 75 k-points, 6 steps) to 85 s (60 atoms, 45 k-points, 6 steps) on 16 vCPUs, summing to 4.3 min.", "revPBE+D3 single point with band energies, 2 runs (30 atoms, 144 k-points, spin-polarised): 39 s (bands at 14 k-points) and 3.9 min (bands at 108 k-points) on 16 vCPUs.", "s-dftd3, D3 dispersion energies at several volumes (30 atoms): 1 s on 4 vCPUs (AMD EPYC).", "Together these used 6.1 vCPU-hours."]}}